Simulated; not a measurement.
{"formula": "RbF·H2O", "space_group": "Pnma", "property": "surface energy and band edges", "of": {"face": "(0 1 1)", "termination": "H, with O at 0.93 Å, H at 1.40 Å and Rb at 1.86 Å beneath it as cut"}, "method": {"name": "r²SCAN on a slab, with HSE06 for the band edges that are marked so", "program": "dft", "known_error": "In our tests on ten faces, ionisation energies were on average 0.4 eV off in HSE06 and 0.8 in r²SCAN, and up to 1.1 and 1.7 too low (MgO), and seven faces' affinities 0.3 and 0.4 eV off on average, and up to 0.9 and 1.2; the surface energy is untested."}, "notes": ["The cut isn't flat, but goes round some atoms.", "The cut breaks 5.4 Rb–F (2.83 Å) bonds per nm², besides 16.2 Rb–O (3.24 to 3.49 Å) and 5.4 H–F (1.62 Å) contacts, for the two new faces together.", "The slab is bare and stoichiometric. A learned potential (PET-OMat) chose its cut and starting positions, from which r²SCAN relaxed it, with its middle held. A reconstruction may have been missed.", "The remaining notes are on the crystal's structure and ground state.", "The gap in r²SCAN is typically 20 to 30% too narrow, by our tests."], "caution": "Some of these results are doubtful; see the notes after them.", "structure": {"cell": {"a": 7.994, "b": 4.172, "c": 8.284}, "sites": [["Rb", "4c", 0.2406, 0.25, 0.0472], ["O", "4c", 0.4942, 0.25, 0.7977], ["H", "8d", 0.0325, 0.0621, 0.7647], ["F", "4c", 0.398, 0.25, 0.3595]], "relaxed_in": "r²SCAN", "starting_structure": "a calculated one from the Materials Project", "slab": {"atoms": 100, "thickness_A": 18.6, "surface_cell": {"a": 7.99, "b": 9.28, "gamma": 90.0}}}, "values": {"surface_energy_J_per_m2": 0.25, "ionisation_energy_eV": 6.18, "electron_affinity_eV": -0.13, "ionisation_energy_hse06_eV": 7.13, "electron_affinity_hse06_eV": -0.37, "tensile_surface_stress_averaged_over_directions_N_per_m": 0.2, "outer_atoms_move_out_from_slab_middle_A": {"H": -0.02}}, "ground_state": {"method": "r²SCAN", "program": "dft", "energy_above_hull_meV_per_atom": 0, "magnetic_order": "none"}, "notes_on_the_results": {"notes": ["The slab's lowest empty level lies 0.5 eV below the crystal's conduction band. It isn't counted as a state of the face, since it is bound by under 0.7 eV, if at all, and so probably spreads into the vacuum.", "The gap is wider than any in our tests, so the band edges may be off by more than in those."]}, "run_times": {"this_property": ["The learned potential PET-OMat, first guess at the structure, which DFT may not use (20 atoms): 8 s on 4 vCPUs (Intel Xeon).", "The learned potential PET-OMat, screening and relaxations of candidate slabs, 3 runs (at most 128 atoms): from 89 s (1 face) to 15 min (13 faces) on 16 vCPUs (AMD EPYC), summing to 20 min.", "r²SCAN relaxation in a fixed cell, 10 runs (cell with vacuum): from 20 s (60 atoms, 8 k-points, 3 steps) to 55 s (100 atoms, 6 k-points, 4 steps) on 16 vCPUs (Intel Xeon), summing to 5.8 min.", "r²SCAN single point, 10 runs (cell with vacuum): from 10 s (40 atoms, 15 k-points) to 39 s (100 atoms, 9 k-points) on 16 vCPUs (Intel Xeon), summing to 4.0 min.", "r²SCAN single point, 8 runs: from 10 s (20 atoms, 50 k-points) to 45 s (40 atoms, 15 k-points, cell with vacuum) on 4 vCPUs (Intel Xeon), summing to 2.9 min.", "r²SCAN single point with band energies, 5 runs (cell with vacuum): from 53 s (60 atoms, 10 k-points, bands at 21 k-points) to 84 s (100 atoms, 9 k-points, bands at 14 k-points) on 16 vCPUs (Intel Xeon), summing to 5.4 min.", "r²SCAN single point with band energies (20 atoms, 45 k-points, bands at 1 k-point): 9 s on 4 vCPUs (Intel Xeon).", "HSE06 single point with band energies (20 atoms, 45 k-points, bands at 1 k-point): 19 s on 16 vCPUs (Intel Xeon).", "HSE06 single point, 5 runs (cell with vacuum): from 30 s (40 atoms, 6 k-points) to 1.9 min (60 atoms, 4 k-points) on 16 vCPUs (Intel Xeon), summing to 5.3 min.", "Together these used 11 vCPU-hours.", "These runs were for 5 cuts of its faces together."]}}